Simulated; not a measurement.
{"formula": "Cu3CoO6", "space_group": "Cmmm", "property": "orbital make-up of the electronic states", "method": {"name": "r²SCAN+U (U = 2.3 eV on Co), with Löwdin's projections of the states", "program": "our DFT code", "known_error": "In our tests on eleven compounds of Cr to Ni, VASP's U, which acts on other orbitals than our DFT code's, gave the d states 1 to 9 points more of the valence edge, in one made the lowest empty state another band's, and moved the d states' centre up by up to 0.4 eV and the anion's p down by up to 0.6 in the five where those were compared, while another choice of orbitals often changes a share by 10 to 60% of itself."}, "notes": ["Our DFT code projects the states on free atoms' orbitals, made orthogonal by Löwdin's method, and our own script averages over energy, so counts and shares are approximate.", "A shell's centre is the mean energy of the middle 80% of its filled states, over all its element's atoms, and its marks are the means around their 10% and 90% points. Its count includes its share of the bonds, so a formally empty shell has one too.", "What a shell has below the lowest energy that is counted, as in the 2s bands of N, O and F, is left out, so its count can be short.", "Energies are from the Fermi level, and states are counted down to −12 eV. A shell may have gaps between its marks, so its centre is a mean and needn't be a level. Weight in a distant band can pull a mark far out, and the centre too.", "The U lowers the filled states of the shell that it acts on and raises the empty ones, so these figures depend on its size.", "Densities of states are of both spins, and are converged to about 5%, except beside narrow peaks and in dips. Those at the Fermi level are averaged over about 0.1 eV, so beside a steep edge they take in its tail.", "The rest of the states lies in shells that aren't named, such as most elements' outer s, or in no orbital, as between the atoms. Most metals' empty p shells aren't projected on, so their neighbours' counts and shares take in part of that weight.", "The remaining notes are on the crystal's structure and ground state.", "r²SCAN+U can choose the wrong magnetic order, or give one to a crystal that really has none."], "caution": "The crystal's structure or ground state is in some doubt; see the notes after the results.", "structure": {"cell": {"a": 6.942, "b": 9.499, "c": 2.959}, "sites": [["Cu", "2a", 0, 0, 0], ["Cu", "4f", 0.25, 0.25, 0.5], ["Co", "2b", 0.5, 0, 0], ["O", "4j", 0, 0.365, 0.5], ["O", "8p", 0.1909, 0.1279, 0]], "relaxed_in": "r²SCAN+U (U = 2.3 eV on Co)", "starting_structure": "a calculated one from the Alexandria database"}, "values": {"filled_shells": {"Cu 3d": {"electrons_per_atom": 9.0, "centre_eV": -3.72, "lower_mark_eV": -6.2, "upper_mark_eV": -1.7}, "Co 3d": {"electrons_per_atom": 7.0, "centre_eV": -3.54, "lower_mark_eV": -5.9, "upper_mark_eV": -1.2}, "O 2p": {"electrons_per_atom": 5.0, "centre_eV": -3.68, "lower_mark_eV": -6.5, "upper_mark_eV": -0.9}}, "states_at_the_fermi_level_per_eV_per_atom": 0.21, "mean_states_per_eV_per_atom_in_ranges_from_the_fermi_level": {"−1.5 to 0 eV": 0.59, "−0.3 to 0 eV": 0.28, "0 to 0.3 eV": 0.17, "0 to 1.5 eV": 0.36}, "shares_at_the_fermi_level_percent": {"O 2p": 57, "Cu 3d": 29, "Co 3d": 10, "the rest": 4}, "states_at_the_fermi_level_per_eV_per_atom_of_its_element": {"Cu 3d": 0.21, "Co 3d": 0.2, "O 2p": 0.2}}, "ground_state": {"method": "r²SCAN+U", "program": "our DFT code", "energy_above_hull_meV_per_atom": 87, "magnetic_order": "ferrimagnetic"}, "notes_on_the_results": {"notes": ["Within 1.5 eV of the Fermi level the density of states, per eV and atom and averaged over about 0.1 eV, is highest (0.89) at −1.05 eV. Within 1.5 eV of the Fermi level it is lowest (0.17) at +0.20 eV.", "The remaining notes are on the crystal's structure and ground state.", "One compound that might be among its lowest competing phases, Cu₅Co₁₉O₃₂ (structure by analogy, space group R3m, with 56 atoms in its primitive cell), went uncalculated, so the energy above the hull may be too low.", "The electrons with a U may settle in several states, and this is the lowest that a search found in this cell.", "The crystal comes out as a metal with its U, which suits insulators: a U favours moments, and an order of charges or orbitals that would open a gap can be missed."]}, "run_times": {"this_property": ["Our DFT code, r²SCAN+U single point with density of states (10 atoms, 588 k-points, 3,168-point k-mesh for the density of states, spin-polarised): 80 s on 16 vCPUs (Intel Xeon)."]}}